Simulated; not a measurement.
{"formula": "Rb2O2", "space_group": "Immm", "property": "lattice thermal conductivity", "of": {"temperature_K": 600}, "method": {"name": "the phonons' Boltzmann equation with three-phonon, four-phonon and isotope scattering, and wave-like tunnelling between branches, on forces from r²SCAN", "program": "The DFT code, phono3py 4.13 and FourPhonon 1.3, with our own scripts for the force constants", "known_error": "In our tests near 300 K, some in PBEsol, crystals that were too anharmonic for this method or had imaginary modes came out at 0.3 to 4 times the measured value."}, "notes": ["Wavevectors q are in the reciprocal axes of the conventional cell.", "The remaining notes are on the crystal's structure and ground state.", "The gap in r²SCAN is typically 20 to 30% too narrow, by our tests."], "caution": "Some of these results are doubtful; see the notes after them.", "structure": {"cell": {"a": 4.178, "b": 5.993, "c": 7.061}, "sites": [["Rb", "4i", 0, 0, 0.2561], ["O", "4g", 0, 0.3744, 0]], "relaxed_in": "r²SCAN", "starting_structure": "a calculated one from the Materials Project"}, "values": {"conductivity_W_per_m_K": null}, "ground_state": {"method": "r²SCAN", "program": "dft", "energy_above_hull_meV_per_atom": 0, "magnetic_order": "none"}, "notes_on_the_results": {"notes": ["The conductivity isn't settled, since in displacements as large as thermal motion's at 600 K the cubic forces are 38.8% of the harmonic ones, and we trust force constants of the lattice at rest only up to 30%. The fitted force constants give no imaginary phonon.", "Its phonons' widths are on average 37.2% of their frequencies, counting none as over 100%, where we trust this perturbation theory only up to 8%. Without four-phonon scattering, whose calculated rates are unsure once they are so high, the mean width would be 15.1%. The solution itself came to 1.50 W/(m K), as a mean over directions. That and the figures below may be far off, and count as no values. In our tests, crystals that were too anharmonic mostly came out at 0.4 to 0.9 times their measured conductivities, but CuI at 4 times. The force constants were fitted to the forces in 128 randomly displaced supercells, with Born charges found by perturbation theory with r²SCAN.", "By direction, the solution came to 1.85 W/(m K) along a, 1.54 along b and 1.10 along c.", "The heat capacity is 1.81 MJ/(m³ K). In displacements as large as classical thermal motion's, the cubic forces are 39% of the harmonic ones. The strongest bonds set that figure, which says little of a loosely held atom. Over all the modes, most of which carry little heat, the phonons' widths are on average 37.2% of their frequencies, and would be 15.1% without four-phonon scattering. Four-phonon collisions make 26% of the scattering of those that carry the heat.", "Half of the heat is carried by phonons below 40 cm⁻¹, and nine tenths below 81, in a spectrum that reaches 828 and whose widest gap runs from 301 to 825. Half is carried by free paths of over 9.4 nm, in modes that hold 2.0% of the heat capacity. Half is carried by phonons that are faster than 1.9 km/s, and half by those that live longer than 4.5 ps. These medians follow whichever modes still carry the heat, so more scattering can raise them.", "By frequency, in steps of 20 cm⁻¹ from zero, the shares of the heat are 20, 29, 27, 13, 5 and 2%, with 4% above 120. By branch, counted from the lowest at each wavevector, the first 6 carry 29, 36, 27, 2, 2 and 2%, and the other 6 together 3%.", "These are the 8 modes with the largest shares of the heat on this mesh of 4,114 wavevectors, each with its number of equivalent wavevectors, its frequency, speed and lifetime, and their joint share: branch 2 at q = (0, 1/11, 0), ×2, 8 cm⁻¹, 1.6 km/s, 170 ps, 1.8%; branch 3 at q = (0, 0, 1/11), ×2, 16 cm⁻¹, 3.7 km/s, 33 ps, 1.5%; branch 3 at q = (1/17, 0, 0), ×2, 16 cm⁻¹, 3.4 km/s, 36 ps, 1.5%; branch 2 at q = (1/17, 1/11, 1/11), ×8, 15 cm⁻¹, 2.0 km/s, 29 ps, 1.3%; branch 2 at q = (1/17, 0, 0), ×2, 8 cm⁻¹, 1.6 km/s, 120 ps, 1.2%; branch 3 at q = (1/17, 0, 1/11), ×4, 20 cm⁻¹, 3.2 km/s, 17 ps, 1.1%; branch 3 at q = (1/17, 1/11, 1/11), ×8, 27 cm⁻¹, 3.2 km/s, 8.5 ps, 1.0%; branch 1 at q = (0, 1/11, 1/11), ×4, 10 cm⁻¹, 1.5 km/s, 71 ps, 1.0%. The modes nearest Γ also stand for the longer waves that the mesh misses, so their shares, and those of the lowest frequencies, depend on the mesh. The four-phonon rates are sampled at random, so the lifetime and share of a mode that is scattered mostly that way can be far off.", "It would be the same with one isotope of each element, and 3% lower by relaxation times, which treat every collision as resisting the flow. Tunnelling between modes gives 21% of it, or 0.31 W/(m K), which is left out of the shares of the heat above. Our own correction for the longest sound waves, which phono3py's mesh samples poorly, gives 6% of the conductivity. In grains of 100 nm, whose walls scatter every phonon, it is 1.30 W/(m K), or 87% as much. That includes 0.31 W/(m K) of tunnelling, which was calculated again with the walls' scattering added to the modes' widths. Of the heat in those grains, tunnelling aside, half is carried below 45 cm⁻¹ and nine tenths below 86, and the lowest three branches carry 90%. With tunnelling, the conductivity within such a grain is 1.62 W/(m K) along a, 1.35 along b and 0.93 along c. Tunnelling isn't calculated again for the mean value with one isotope of each element, but is held at 0.31 W/(m K). No value is given without four-phonon scattering, since it came out over three times as high or unphysical, as can happen where a mode has almost no three-phonon decay on the mesh.", "By the fitted force constants, the lowest optical mode at Γ is 91 cm⁻¹, moving the atoms mostly along a, with 100% of its kinetic energy on Rb; and the lowest mode of the waves that double the cell, at q = (0, 1/2, 1/2), is 38 cm⁻¹, moving the atoms mostly along a, with 84% of its kinetic energy on Rb and 16% on O. Under 40 cm⁻¹ the fit can be off by tens of cm⁻¹, and can hide a weak instability. A mode can be low because its atoms are heavy, so these shares needn't show which atom is held most loosely.", "At 600 K its phonons are strongly damped. Heat then also shifts their frequencies, which is left out, and can change the value by a third or more.", "A separate calculation of its harmonic spectrum, by frozen waves, found no imaginary mode at its own wavevectors."]}, "run_times": {"this_property": ["Drawing of randomly displaced supercells: 1 s on 4 vCPUs (Intel Xeon).", "r²SCAN single point, 130 runs: from 5 s (16 atoms, 2×2×2 k-mesh) to 24 s (32 atoms, 12 k-points) on 4 vCPUs (AMD EPYC), summing to 25 min.", "r²SCAN single point, 2 runs (32 atoms, 16 k-points): 10 to 11 s each on 16 vCPUs (AMD EPYC).", "r²SCAN DFPT permittivity and Born charges with their ground state (4 atoms, 192 k-points, further k-points of its own for the field's response): 15 s on 4 vCPUs (AMD EPYC).", "phono3py and FourPhonon, phonon Boltzmann transport with three-phonon scattering and randomly sampled four-phonon processes, after a fit of force constants to given forces (4 atoms, 4,114 three-phonon q-points): 7.0 min on 16 vCPUs (Intel Xeon).", "Together these used 3.6 vCPU-hours."]}}